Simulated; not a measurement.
{"formula": "Ba3Ga4Si2", "space_group": "C2/m", "property": "surface energy and work function", "of": {"face": "(2 0 -1)", "terminations": ["Ba, with Ga at 0.35 Å beneath it as cut", "Ga, with Si at 1.19 Å beneath it as cut"]}, "method": {"name": "r²SCAN on a slab", "program": "dft", "known_error": "In our r²SCAN tests, work functions were 0.2 eV too low on average and up to 0.7 (37 faces of 16 crystals), and five elements' mean surface energies within 21% of measurement; compounds' are untested."}, "notes": ["The surface stress is rough: in our test on one face of a metal, it went from 0.8 to 1.9 N/m with the mesh and the thickness.", "The cut breaks 17.0 Ba–Ga (3.54 to 3.61 Å), 8.5 Ba–Ba (4.25 to 4.33 Å), 8.5 Ba–Si (3.54 to 3.62 Å), 2.1 Ga–Ga (2.48 Å) and 2.1 Ga–Si (2.48 Å) bonds per nm², for the two new faces together.", "The slab's two sides differ, so its energy and stress are their means, and any pair of numbers is in the order of the terminations.", "The slab is bare and stoichiometric. A learned potential (PET-OMat) chose its cut and starting positions, from which r²SCAN relaxed it, with its middle held. A reconstruction may have been missed, and no other thickness was tried."], "structure": {"cell": {"a": 12.694, "b": 4.308, "c": 9.047, "beta": 91.33}, "sites": [["Ba", "2a", 0, 0, 0], ["Ba", "4i", 0.3305, 0, 0.3343], ["Ga", "4i", 0.0534, 0, 0.3869], ["Ga", "4i", 0.2748, 0, 0.9434], ["Si", "4i", 0.388, 0, 0.7232]], "relaxed_in": "r²SCAN", "starting_structure": "a calculated one from the Alexandria database", "slab": {"atoms": 27, "thickness_A": 15.8, "surface_cell": {"a": 4.31, "b": 11.14, "gamma": 78.9}}}, "values": {"mean_surface_energy_J_per_m2": 0.86, "work_function_eV": [2.46, 3.67], "mean_tensile_surface_stress_averaged_over_directions_N_per_m": 0.6, "outer_atoms_move_out_from_slab_middle_A": [{"Ba": -0.02}, {"Ga": -0.07}]}, "ground_state": {"method": "r²SCAN", "program": "dft", "energy_above_hull_meV_per_atom": 1, "magnetic_order": "none"}, "notes_on_the_results": {"notes": ["Another cut of this face gives 0.83 J/m², as the mean of its two sides.", "Another cut of this face gives 0.86 J/m²."]}, "run_times": {"this_property": ["The learned potential PET-OMat, first guess at the structure, which DFT may not use (9 atoms): 7 s on 4 vCPUs (AMD EPYC).", "The learned potential PET-OMat, screening and relaxations of candidate slabs, 3 runs (at most 112 atoms): from 44 s (1 face) to 2.8 min (15 faces) on 16 vCPUs, summing to 4.7 min.", "r²SCAN relaxation in a fixed cell, 6 runs (cell with vacuum): from 21 s (18 atoms, 81 k-points, 5 steps) to 2.0 min (27 atoms, 36 k-points, 8 steps) on 16 vCPUs, summing to 7.0 min.", "r²SCAN single point, 10 runs: from 18 s (18 atoms, 169 k-points, cell with vacuum) to 2.0 min (27 atoms, 65 k-points, cell with vacuum) on 16 vCPUs, summing to 6.7 min.", "Together these used 4.9 vCPU-hours.", "These runs were for 6 cuts of its faces together."]}}